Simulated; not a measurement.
{"film": "amorphous In–Ga–Zn oxide (In:Ga:Zn = 1:3:2)", "defect": "one added H", "series": "Added H atoms in amorphous In–Ga–Zn oxide (In:Ga:Zn = 1:3:2), from site to site", "method": "Plane-wave PAW DFT in our DFT code, at the one k-point (¼, ¼, ¼) and at the film's own fixed lattice. r²SCAN found the structures, with the middle of a smooth cutoff at 330 eV in the searches and then at 540 eV. HSE06, DD-PBE0 and HISS are single points at those structures, at 510 eV. DD-PBE0 has 1/ε∞ = 0.294 of exact exchange, by the film's calculated ε∞, and HISS is a double range-separated hybrid. An even number of electrons was relaxed without spin, and then tested for a lower magnetic state in r²SCAN, but in the hybrids only at saddles with a narrow gap. \"HSE06, relaxed\" is no single point, but has each structure converged again in HSE06. At each charge DFT relaxed starting structures about the site, and for a full shell that stayed there a learned potential proposed more. The lowest form at the site was taken, which needn't be the lowest in the cell. Where hops were searched, it then settled, step by step, into any lower minimum that it reaches with its electrons kept, either over less than 0.2 eV or, if that minimum is no hop away, by a way no higher than its lowest hop. Values are for the settled form unless they say otherwise. H was searched throughout one sphere, of radius 3.5 Å about an O, so its forms lie at different places. At +1 it's a hydroxyl. At −1 it was searched as H⁻ on metal, and separately as a hydroxyl beside two electrons that metals trap within 4.2 Å of the H, and a level takes the lower of those in each method unless it says otherwise. That second search mostly began by drawing two metals together as the O between them made way. It had no learned potential, hops or settling, so how fast its form arises is unknown, and charge 0 wasn't started from it. A hop moves an O or H by over 1.5 Å to another site, or changes what an H is bonded to. It keeps any trapped electrons at every minimum and saddle on its way, and in r²SCAN has a barrier back of at least 0.15 eV. Its barrier is r²SCAN's highest saddle over the start, with no zero-point energy or correction for images. Where it has several, those within 0.1 eV of that one were tested too, and some lower ones, as where its prefactor is large. Its rate adds the waiting time over any of them that lengthens the wait by a quarter or more in some method. An untested one may still be the slowest. A rate is along that one way, and counts no time in any minimum but the start. A hop's end may fall further. A single hop may be undone, so these aren't the activation energies of diffusion. Climbing-image nudged elastic bands (NEBs) ran towards the likeliest neighbouring minima. A saddle was sought at each hump, and any that converged was relaxed down both sides, until saddles, or NEBs with no hump, joined the two ends, or a few rounds had run. The lowest hops found are given, with each sort of end in turn. Rates are from harmonic transition-state theory with quantum modes and no thermal expansion, times Skodje and Truhlar's tunnelling factor for a parabolic barrier. A prefactor is one saddle's rate divided by exp(−barrier/kT), so it includes the zero-point energy, which the barrier leaves out. Every method's rate has r²SCAN's prefactor, in which any other mode within 15 cm⁻¹ of zero counts as 15. The modes are the whole cell's, at the lower cutoff. Structures and charges are r²SCAN's. In, Ga and Zn count as bonded to O within 2.65, 2.35 and 2.5 Å, and to H within 2.45, 2.2 and 2.25. A bond to O is broken or made if it passes that by 0.15 Å on both sides. Coordinates are in Å from the O, the vacant site, the H or the middle of two H.", "film's_making": "The film is modelled by 8 cubic, periodic and stoichiometric cells of 168 atoms, with no surface and no hydrogen of their own. A learned potential cooled each from a melt, at 10 K/ps from 1,900 to 700 K, at no pressure. r²SCAN relaxed the cells to zero pressure, though a cube keeps a shear stress of about 1 GPa, and aged them: it put a vacancy (neutral, and +2) or a proton at each O, or a hydride beside each metal atom, relaxed, undid that and relaxed again, and kept any form that was over 0.04 eV lower with no O–O or metal–metal bond. A wider search can still find lower ones. A sputtered or ALD film isn't made so, and its structure may differ.", "known_errors": "At 34 sites r²SCAN's search was repeated with twice the effort and another seed. Of their 50 lowest barriers, 37 stayed within 0.05 eV. The rest moved by a median of 24%, and three several-fold, mostly as the defect began in another form. At the full cutoff and with opposite finite differences, 12 hops' r²SCAN prefactors moved by 0.08 of a decade (root mean square; 20%), but the harmonic approximation itself wasn't tested. Converged again in cells eight times as large, in r²SCAN at the lower cutoff, 61 barriers moved by 0.10 eV (root mean square; 12% of their mean), and most where the defect rearranges the film widely. Nine more had saddles whose filled level lay over r²SCAN's conduction edge or within 0.3 eV of it, and at least four of those ionised. Even with their electrons kept at the defect, the nine fell by 25% on average (17% in HSE06 at those structures), and two by over 75%. At the same structures, 31 r²SCAN barriers differed in VASP by 0.05 eV (root mean square; 6%). Against the RPA at the same structures, 36 barriers of defects with H were on average 12% lower in r²SCAN, and 7 to 8% in HSE06 and DD-PBE0, while HISS's scattered by 12%. For 24 of bare vacancies, the root mean square difference was 5% in HSE06 and DD-PBE0, 10% in r²SCAN and 14% in HISS. ", "lab_check": "We found no measurement of single hops in a film, or of H⁻'s, so only H⁺'s long-range diffusion was tested. For H⁺ in crystalline In₂O₃, HSE06's diffusivity at 450 °C was 6 times the measured one, within our bar of 30 times, but its activation energy was 44% (0.21 eV) too high, which misses our bar of 25%. In amorphous InGaZnO₄, HSE06's diffusivity (a geometric mean of eight cells) was off from four measured ones by a factor of 12 (from the logarithms' root mean square), within the bar of 30, being about 12 times too low at 100 °C and 19 times too high at 400. Its activation energy was 54% (0.44 eV) over the slope through those four, which misses the bar of 25%, and the other methods' were 46 to 68% over. The search was widened after the first comparison, in which HSE06 had a factor of 14 and 61%. The four are from one study, by way of a later paper's figure, of films rich in H whose ratio we took to be 1:1:1, and don't lie on one line: deuterium's slope up to 200 °C is 0.89 eV, and H's from 300 °C is 1.29. In crystalline ZnO, where we set no bar as measured slopes disagree, HSE06's diffusivity at 300 °C was about 85 times two measured ones, which traps may lower. Models of films' anneals and transistors' drift that were built on like calculations have missed their tests against measurements.", "cell": {"atoms": "In12 Ga36 Zn24 O96", "side_Å": 12.78, "film's_density_g/cm³": 5.48}, "site": "cell 3, site 142, an O that was chosen at random, apart from its cell's others", "charges": [{"charge": "+1", "start": {"hydrogen_is": "a hydroxyl", "hydrogen": [{"nearest_O_Å": 0.97, "next_O_Å": 2.67, "between_those_O_Å": 2.78, "nearest_O's_metals": "Ga at 1.99 Å (5 O), Ga at 2.00 Å (4 O), In at 2.44 Å (6 O)", "Bader_charge_e": 0.59}]}, "search": "13 relaxations at neighbouring places, 31 NEBs and 40 saddles", "hops": [{"hop": "the proton moves to another O", "saddles_on_the_way": 1, "H_moves_Å": [2.98], "film's_change": {"furthest_move": "O by 0.82 Å", "move_over_0.5_Å": "1 O", "bonds_broken": "1 Ga–O", "bonds_made": "1 Ga–O"}, "saddle": {"its_unstable_mode_moves_most": "H", "hydrogen": [{"nearest_O_Å": 0.98, "next_O_Å": 1.87, "between_those_O_Å": 2.52, "nearest_O's_metals": "Ga at 1.94 Å (4 O), Ga at 1.99 Å (5 O)", "Bader_charge_e": 0.57}], "atoms_within_3.5_Å_of_the_moving_H_xyz": "H 0.00 0.00 0.00; O 0.98 -0.01 -0.05; O -0.89 0.01 1.64; Ga 0.74 -1.13 1.59; O -2.10 0.08 -0.84; In -0.73 1.43 -1.65; Ga 1.56 1.78 0.40; Ga -2.63 -0.26 1.00; O 1.00 2.50 -1.19; O 0.38 2.59 1.61; Ga -0.14 1.33 2.87; O 1.95 -2.44 0.85; O 1.26 -0.03 3.04; O -0.46 -2.51 -2.12; O -0.04 0.31 -3.31; O -0.11 -2.67 2.19", "imaginary_wavenumber_cm⁻¹": 211}, "end": {"hydrogen_is": "a hydroxyl", "hydrogen": [{"nearest_O_Å": 0.988, "next_O_Å": 1.54, "between_those_O_Å": 2.52, "nearest_O's_metals": "Ga at 1.93 Å (5 O), Ga at 1.95 Å (5 O)", "Bader_charge_e": 0.6}]}, "end_over_the_start_eV": {"r²SCAN": 0.08, "HSE06": 0.05, "DD-PBE0": 0.03, "HISS": 0.0, "HSE06, relaxed": 0.05}, "barrier_eV": {"r²SCAN": 0.73, "HSE06": 0.7, "DD-PBE0": 0.69, "HISS": 0.69, "HSE06, relaxed": 0.7}, "barrier's_range_across_methods": {"eV": 0.04, "percent_of_their_mean": 6}, "repeats": [{"method": "Exact exchange with RPA correlation in our DFT code, on r²SCAN's orbitals, with a screening cutoff of 200 eV and at the same k-point and structures. The program warns of so coarse a mesh, but in one InGaZnO₄ cell a 2×2×2 one moved a level and two barriers by under 0.01 eV (about 1% of a barrier).", "barrier_eV": 0.72}], "zero-point_change_eV": 0.0, "rates": {"100 °C": {"prefactor_THz": 2.9, "log10_of_the_rate_per_second": {"r²SCAN": 2.6, "HSE06": 3.1, "DD-PBE0": 3.2, "HISS": 3.2, "HSE06, relaxed": 3.0}, "range_in_decades": 0.6, "H's_rate_over_D's": 1.2}, "250 °C": {"prefactor_THz": 3.1, "log10_of_the_rate_per_second": {"r²SCAN": 5.5, "HSE06": 5.8, "DD-PBE0": 5.9, "HISS": 5.9, "HSE06, relaxed": 5.7}, "range_in_decades": 0.4, "H's_rate_over_D's": 1.2}, "400 °C": {"prefactor_THz": 3.1, "log10_of_the_rate_per_second": {"r²SCAN": 7.0, "HSE06": 7.3, "DD-PBE0": 7.3, "HISS": 7.3, "HSE06, relaxed": 7.2}, "range_in_decades": 0.3, "H's_rate_over_D's": 1.2}}}, {"hop": "the proton moves to another O", "saddles_on_the_way": 1, "H_moves_Å": [1.45], "film's_change": {"furthest_move": "O by 0.57 Å", "move_over_0.5_Å": "1 O", "bonds_broken": "1 In–O", "bonds_made": "2 In–O"}, "saddle": {"its_unstable_mode_moves_most": "H", "hydrogen": [{"nearest_O_Å": 1.271, "next_O_Å": 1.29, "between_those_O_Å": 2.55, "nearest_O's_metals": "Ga at 1.97 Å (4 O), Ga at 2.04 Å (5 O), In at 2.31 Å (5 O)", "Bader_charge_e": 0.61}], "atoms_within_3.5_Å_of_the_moving_H_xyz": "H 0.00 0.00 0.00; O -0.80 0.00 0.99; O 0.76 0.20 -1.02; Ga -0.43 1.74 1.83; Zn 1.76 1.91 -0.71; O -1.05 2.48 0.27; In -2.55 1.02 -0.12; Ga 1.54 -1.35 -1.92; O -2.09 0.07 -1.97; O -0.13 -1.98 -2.39; Ga -1.35 -1.09 2.63; In -0.38 0.50 -3.10; O 1.45 -2.85 -0.30; O 1.12 1.37 2.69; O -0.10 -2.50 2.12; In -0.61 -3.32 -0.63", "imaginary_wavenumber_cm⁻¹": 1343}, "end": {"hydrogen_is": "a hydroxyl", "hydrogen": [{"nearest_O_Å": 0.979, "next_O_Å": 2.23, "between_those_O_Å": 3.19, "nearest_O's_metals": "Ga at 2.04 Å (4 O), Zn at 2.06 Å (4 O), In at 2.31 Å (6 O)", "Bader_charge_e": 0.61}]}, "end_over_the_start_eV": {"r²SCAN": 0.16, "HSE06": 0.2, "DD-PBE0": 0.24, "HISS": 0.32, "HSE06, relaxed": 0.2}, "barrier_eV": {"r²SCAN": 0.79, "HSE06": 0.93, "DD-PBE0": 1.03, "HISS": 1.26, "HSE06, relaxed": 0.94}, "barrier's_range_across_methods": {"eV": 0.47, "percent_of_their_mean": 47}, "zero-point_change_eV": -0.22, "rates": {"100 °C": {"prefactor_THz": 210000.0, "log10_of_the_rate_per_second": {"r²SCAN": 6.6, "HSE06": 4.7, "DD-PBE0": 3.4, "HISS": 0.3, "HSE06, relaxed": 4.7}, "range_in_decades": 6.3, "H's_rate_over_D's": 9.2}, "250 °C": {"prefactor_THz": 21000.0, "log10_of_the_rate_per_second": {"r²SCAN": 8.7, "HSE06": 7.3, "DD-PBE0": 6.4, "HISS": 4.2, "HSE06, relaxed": 7.3}, "range_in_decades": 4.5, "H's_rate_over_D's": 4.0}, "400 °C": {"prefactor_THz": 7500.0, "log10_of_the_rate_per_second": {"r²SCAN": 10.0, "HSE06": 8.9, "DD-PBE0": 8.2, "HISS": 6.5, "HSE06, relaxed": 8.9}, "range_in_decades": 3.5, "H's_rate_over_D's": 2.8}}, "notes": ["Its prefactor is unusually large, as the modes are much softer at the saddle. The harmonic rate may be too high."]}, {"hop": "the proton moves to another O", "saddles_on_the_way": 1, "H_moves_Å": [1.84], "film's_change": {"furthest_move": "Ga by 0.67 Å", "move_over_0.5_Å": "1 Ga and 1 O", "bonds_broken": "1 Ga–O"}, "saddle": {"its_unstable_mode_moves_most": "H", "hydrogen": [{"nearest_O_Å": 1.18, "next_O_Å": 1.28, "between_those_O_Å": 2.44, "nearest_O's_metals": "Ga at 1.86 Å (4 O), Ga at 1.96 Å (4 O)", "Bader_charge_e": 0.62}], "atoms_within_3.5_Å_of_the_moving_H_xyz": "H 0.00 0.00 0.00; O -0.52 1.06 -0.03; O 0.31 -1.22 0.25; Ga -1.40 0.49 1.51; In 2.49 -1.29 0.31; O -1.77 -1.25 1.87; In -0.09 -1.94 -2.17; Ga -0.39 -2.50 1.48; Ga -0.04 2.92 0.33; O 1.97 -1.85 -1.74; O 1.56 2.65 1.11; O -0.58 1.34 2.96; O 2.46 -0.35 2.20; O -2.07 -1.36 -2.31; Zn 1.74 1.40 2.64", "imaginary_wavenumber_cm⁻¹": 970}, "end": {"hydrogen_is": "a hydroxyl", "hydrogen": [{"nearest_O_Å": 0.98, "next_O_Å": 1.88, "between_those_O_Å": 2.86, "nearest_O's_metals": "Ga at 1.91 Å (4 O), In at 2.21 Å (6 O)", "Bader_charge_e": 0.6}]}, "end_over_the_start_eV": {"r²SCAN": 0.47, "HSE06": 0.42, "DD-PBE0": 0.4, "HISS": 0.35, "HSE06, relaxed": 0.42}, "barrier_eV": {"r²SCAN": 0.81, "HSE06": 0.77, "DD-PBE0": 0.77, "HISS": 0.78, "HSE06, relaxed": 0.77}, "barrier's_range_across_methods": {"eV": 0.04, "percent_of_their_mean": 5}, "zero-point_change_eV": -0.12, "rates": {"100 °C": {"prefactor_THz": 1200.0, "log10_of_the_rate_per_second": {"r²SCAN": 4.2, "HSE06": 4.7, "DD-PBE0": 4.6, "HISS": 4.6, "HSE06, relaxed": 4.7}, "range_in_decades": 0.5, "H's_rate_over_D's": 5.3}, "250 °C": {"prefactor_THz": 320.0, "log10_of_the_rate_per_second": {"r²SCAN": 6.7, "HSE06": 7.1, "DD-PBE0": 7.1, "HISS": 7.0, "HSE06, relaxed": 7.1}, "range_in_decades": 0.4, "H's_rate_over_D's": 3.2}, "400 °C": {"prefactor_THz": 160.0, "log10_of_the_rate_per_second": {"r²SCAN": 8.2, "HSE06": 8.5, "DD-PBE0": 8.4, "HISS": 8.4, "HSE06, relaxed": 8.5}, "range_in_decades": 0.3, "H's_rate_over_D's": 2.5}}}]}, {"charge": "−1", "start": {"hydrogen_is": "H on metal", "hydrogen": [{"nearest_O_Å": 2.307, "its_metals": "In at 1.73 Å (3 O), Zn at 1.91 Å (4 O)", "Bader_charge_e": -0.39}]}, "search": "64 relaxations at neighbouring places, 26 NEBs and 26 saddles", "hops": [{"hop": "H moves among the metals", "saddles_on_the_way": 1, "at_the_highest": "a rearrangement on the way", "H_moves_Å": [1.64], "film's_change": {"furthest_move": "O by 1.41 Å", "move_over_0.5_Å": "3 O and 1 Zn", "bonds_broken": "1 Ga–O and 2 Zn–O", "bonds_made": "1 In–O and 3 Zn–O"}, "saddle": {"its_unstable_mode_moves_most": "O", "hydrogen": [{"nearest_O_Å": 2.363, "its_metals": "In at 1.75 Å (4 O), In at 2.35 Å (5 O)", "Bader_charge_e": -0.4}], "moving_O's_metals": "Ga at 1.80 Å (4 O), Zn at 1.88 Å (4 O)", "atoms_within_3.5_Å_of_the_moving_O_xyz": "O 0.00 0.00 0.00; Ga 0.56 -1.13 -1.28; Zn 0.51 1.81 0.07; H -0.06 1.14 -2.24; O -1.07 -1.93 -1.61; O 2.45 1.19 -0.30; In -1.68 0.48 -2.16; Ga 2.83 -0.41 0.58; O 2.25 -1.83 -0.84; O -2.28 -0.09 2.17; O -2.11 2.32 1.09; O 0.39 -3.27 0.67; O 1.23 -0.70 -3.07; O -3.25 -0.04 -1.01; Ga -1.59 1.56 2.69", "imaginary_wavenumber_cm⁻¹": 146}, "end": {"hydrogen_is": "H on metal", "hydrogen": [{"nearest_O_Å": 2.29, "its_metals": "In at 1.82 Å (5 O), In at 2.05 Å (4 O)", "Bader_charge_e": -0.41}]}, "end_over_the_start_eV": {"r²SCAN": 0.44, "HSE06": 0.39, "DD-PBE0": 0.35, "HISS": 0.26}, "barrier_eV": {"r²SCAN": 0.73, "HSE06": 0.75, "DD-PBE0": 0.74, "HISS": 0.72, "HSE06, relaxed": 0.73}, "barrier's_range_across_methods": {"eV": 0.03, "percent_of_their_mean": 4}, "repeats": [{"method": "Exact exchange with RPA correlation in our DFT code, on r²SCAN's orbitals, with a screening cutoff of 200 eV and at the same k-point and structures. The program warns of so coarse a mesh, but in one InGaZnO₄ cell a 2×2×2 one moved a level and two barriers by under 0.01 eV (about 1% of a barrier).", "barrier_eV": 0.74}], "zero-point_change_eV": 0.0, "rates": {"100 °C": {"prefactor_THz": 5.4, "log10_of_the_rate_per_second": {"r²SCAN": 2.8, "HSE06": 2.6, "DD-PBE0": 2.8, "HISS": 3.0, "HSE06, relaxed": 2.9}, "range_in_decades": 0.4, "H's_rate_over_D's": 1.1}, "250 °C": {"prefactor_THz": 5.6, "log10_of_the_rate_per_second": {"r²SCAN": 5.7, "HSE06": 5.6, "DD-PBE0": 5.7, "HISS": 5.8, "HSE06, relaxed": 5.7}, "range_in_decades": 0.3, "H's_rate_over_D's": 1.0}, "400 °C": {"prefactor_THz": 5.7, "log10_of_the_rate_per_second": {"r²SCAN": 7.3, "HSE06": 7.2, "DD-PBE0": 7.3, "HISS": 7.4, "HSE06, relaxed": 7.3}, "range_in_decades": 0.2, "H's_rate_over_D's": 1.0}}, "notes": ["At the end, relaxing in HSE06 led to another structure, with a move of 0.6 Å, so that has no value."]}, {"hop": "from H on metal to a hydroxyl", "saddles_on_the_way": 1, "H_moves_Å": [2.63], "film's_change": {"furthest_move": "Zn by 0.81 Å", "move_over_0.5_Å": "1 Zn", "bonds_broken": "1 Ga–O and 1 Zn–O", "bonds_made": "1 Zn–O"}, "saddle": {"its_unstable_mode_moves_most": "H", "hydrogen": [{"nearest_O_Å": 1.338, "next_O_Å": 2.67, "between_those_O_Å": 2.92, "nearest_O's_metals": "Ga at 1.90 Å (4 O), Zn at 2.02 Å (4 O), Ga at 2.24 Å (5 O)", "its_metals": "In at 1.91 Å (3 O), Ga at 2.07 Å (4 O), Zn at 2.08 Å (4 O)", "Bader_charge_e": 0.07}], "atoms_within_3.5_Å_of_the_moving_H_xyz": "H 0.00 0.00 0.00; O 0.94 -0.50 0.81; In -1.16 0.26 -1.50; Ga 1.05 -1.63 -0.71; Zn 1.18 1.51 0.81; O -0.53 -2.51 -0.72; O -2.88 -0.39 -0.40; O 1.49 -0.93 -2.38; O -1.60 1.96 1.76; O 0.49 3.09 -0.08; O 3.08 0.88 0.53; O -1.76 -0.45 2.80; Ga 3.12 -0.89 1.15", "imaginary_wavenumber_cm⁻¹": 1098}, "end": {"hydrogen_is": "a hydroxyl", "hydrogen": [{"nearest_O_Å": 0.984, "next_O_Å": 1.89, "between_those_O_Å": 2.84, "nearest_O's_metals": "Zn at 2.01 Å (4 O), Ga at 2.03 Å (4 O)", "Bader_charge_e": 0.61}], "trapped_electrons": {"of_the_highest_filled_level": "In with 3 O has 26% (and gains 0.79 e), Ga with 4 O has 11% (and gains 0.29 e)", "closest_of_those_metals": "In–Ga at 2.63 Å, against 2.93 in the perfect film"}}, "end_over_the_start_eV": {"r²SCAN": -0.79, "HSE06": -0.9, "DD-PBE0": -0.9, "HISS": -0.89, "HSE06, relaxed": -0.89}, "barrier_eV": {"r²SCAN": 0.82, "HSE06": 0.8, "DD-PBE0": 0.83, "HISS": 0.94, "HSE06, relaxed": 0.81}, "barrier's_range_across_methods": {"eV": 0.14, "percent_of_their_mean": 17}, "zero-point_change_eV": -0.07, "rates": {"100 °C": {"prefactor_THz": 110.0, "log10_of_the_rate_per_second": {"r²SCAN": 3.0, "HSE06": 3.3, "DD-PBE0": 2.8, "HISS": 1.4, "HSE06, relaxed": 3.1}, "range_in_decades": 1.9, "H's_rate_over_D's": 3.2}, "250 °C": {"prefactor_THz": 45.0, "log10_of_the_rate_per_second": {"r²SCAN": 5.7, "HSE06": 6.0, "DD-PBE0": 5.6, "HISS": 4.6, "HSE06, relaxed": 5.8}, "range_in_decades": 1.3, "H's_rate_over_D's": 2.1}, "400 °C": {"prefactor_THz": 31.0, "log10_of_the_rate_per_second": {"r²SCAN": 7.3, "HSE06": 7.5, "DD-PBE0": 7.2, "HISS": 6.5, "HSE06, relaxed": 7.4}, "range_in_decades": 1.0, "H's_rate_over_D's": 1.8}}}]}], "note_on_the_runs": "A run of rough relaxations has up to four, with the time of all and the steps of the longest.", "run_times": ["rough r²SCAN relaxations of a search, in our DFT code, 22 runs (169 atoms): 78 to 607 s each on 8 vCPUs (AMD EPYC, Intel Xeon).", "rough r²SCAN bands, with their saddles and descents, in our DFT code, 57 runs (169 atoms): 117 to 2,478 s each on 8 vCPUs (AMD EPYC, Intel Xeon).", "r²SCAN saddle search and single point, in our DFT code, 5 runs (169 atoms): 246 to 377 s each on 8 vCPUs (AMD EPYC).", "single points in HSE06, DD-PBE0, HISS, with the search for lower states, in our DFT code, 10 runs (169 atoms): 39 to 56 s each on one H200.", "HSE06 saddle search and single point, in our DFT code, 5 runs (169 atoms): 25 to 56 s each on one H200.", "r²SCAN relaxation and single point, in our DFT code, 5 runs (169 atoms): 180 to 281 s each on 8 vCPUs (AMD EPYC).", "HSE06 relaxation and single point, in our DFT code, 4 runs (169 atoms): 20 to 26 s each on one H200.", "the whole cell's rough r²SCAN force constants, by finite differences, in our DFT code, 7 runs (169 atoms): 159 to 215 s each on one H200.", "HSE06 relaxation and single point, in our DFT code (169 atoms): 21 s on one H100.", "single point with r²SCAN, then the RPA, in our DFT code, 4 runs (169 atoms): 82 to 89 s each on one H200."]}